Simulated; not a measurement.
{"formula": "Sc3Rh4Si4", "space_group": "Immm", "property": "Bader charges", "method": {"name": "r²SCAN, with Bader's analysis of the density", "program": "our DFT code", "known_error": "In our tests on over 100 crystals, our DFT code's and VASP's mean charges of an element differed by 0.01 e in the median, and by about 0.3 e at most, in perchlorates, where our DFT code's match a calculation with all the electrons."}, "notes": ["Sites are numbered by element in the order of the structure's list, and are given only where an element's atoms differ by 0.05 e or more.", "A Bader charge is not an oxidation state: in a salt it's usually smaller, and in an alloy it also counts how the atoms share the space.", "Our own script averages the atoms' charges, and gives any maximum of the density on a bond between two like atoms of a non-metal or metalloid to those atoms.", "Electrons between the atoms, as in an electride, count as an atom's unless the density has a maximum there."], "values": {"mean_charges_e": {"Sc": 1.61, "Rh": -1.1, "Si": -0.11}, "charges_of_unlike_sites_e": {"Sc1": 1.66, "Sc2": 1.58, "Si1": -0.53, "Si2": 0.31}, "mean_basin_volumes_Å3": {"Sc": 10.6, "Rh": 19.3, "Si": 15.5}}, "structure": {"cell": {"a": 3.835, "b": 6.88, "c": 12.95}, "sites": [["Sc", "2a", 0, 0, 0], ["Sc", "4j", 0.5, 0, 0.3752], ["Rh", "8l", 0, 0.3006, 0.3287], ["Si", "4h", 0, 0.1803, 0.5], ["Si", "4i", 0, 0, 0.2202]], "relaxed_in": "r²SCAN", "starting_structure": "a calculated one from the Open Quantum Materials Database"}, "ground_state": {"method": "r²SCAN", "program": "our DFT code", "energy_above_hull_meV_per_atom": 49, "magnetic_order": "none"}, "run_times": {"this_property": ["Our DFT code, r²SCAN single point with Bader charges (11 atoms, 540 k-points): 38 s on 4 vCPUs (AMD EPYC)."]}}